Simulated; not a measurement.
{"material": "amorphous Ge₄₄In₁₁Se₂₇Te₁₈", "family": "selector and phase-change alloys", "design": {"base": "Ge", "second": "Se", "second_percent": 27, "third": "In", "third_percent": 11, "fourth": "Te", "fourth_percent": 18}, "nominal_atomic_percent": {"Ge": 44.0, "In": 11.0, "Se": 27.0, "Te": 18.0}, "method": "A learned potential (a NEP) cooled 6 melts of about 100 atoms (starting temperature 1200 K) at 0.7 K/ps, under 0.3 GPa, and another, PET-MAD, annealed them. r²SCAN+rVV10 then relaxed each glass's atoms and volume at 0 K. The melts were cooled under a load, which was chosen to bring six trial glasses near their measured densities. So fast a quench leaves more disorder than a real glass has, and the composition may really crystallise or unmix. The cells were relaxed in r²SCAN+rVV10 at one k-point, without spin, first by VASP and then more tightly by our DFT code, which moved a cell's atoms by up to 0.32 Å. The density, the neighbours, the spectrum and HSE06's levels are our DFT code's, of the cells as it left them. The moduli, the formation energy and any dielectric constant are VASP's, of the cells as VASP had left them. A cell counts as relaxed if no force is over 0.15 eV/Å. A learned potential proposes how the ions follow a strain or a field, and directions in which it slides are pinned. That can leave one cell's modulus a fifth too high. The moduli are Voigt's averages, an upper bound. Neighbours are counted within 0.4 Å of the sum of their covalent radii but not across four-membered rings, and their means are over the atoms. The mean bond length averages each kind of bond's median. The formation energy is from the elements' crystals and molecules, whose runs had their own cutoff and k-meshes, with no correction. The electrons' responses are plain r²SCAN's. The spectrum is our DFT code's, of independent electrons on a 2×2×2 mesh, with the empty bands raised by HSE06's shift. Tauc's line is fitted where α is 100,000 to 400,000 per cm. The index is at 1550 nm, from that spectrum alone. The index leaves out the defects' absorption, below the Tauc gap or under 0.25 eV in r²SCAN. A nearly gapless cell's index can be a fifth from the others'. In plain r²SCAN the mean gap of the cells is 0.44 eV at Γ, but 0.15 eV on the spectrum's mesh, so a gap at Γ can overstate a cell's band gap.", "check_against_measurements": {"summary": "Against measurements on chalcogenide films and glasses, this method's mean error, and its root-mean-square error in a change, were: density 3% low and 4% (32 cases, and 1 with no value); Young's modulus 14% low and 20% (32 cases); index 7% high and 11% (18 cases); dielectric constant κ 4% high and 24% (8 cases, and 2 with no value); Tauc gap 22% low and 29% (27 cases). Over amorphous materials of all sorts, they were 1% high and 2% for 50 bond lengths, and 1% high and 13% for 53 coordination numbers. Between like materials the Tauc gap did no better than predicting no change. There were too few cases to judge dielectric constant κ. No formation energy or thermal conductivity was compared. The check didn't have our DFT code's relaxation, spectra and levels, so the errors with those are untested.", "properties": {"density": {"bar": "met", "least_change_taken_as_resolved": "10%"}, "Young's modulus": {"bar": "missed, with an error in a change of 20%, against a bar of 13% and 44% for predicting no change", "least_change_taken_as_resolved": "22%"}, "refractive index": {"bar": "missed, with an error in a change of 11%, against a bar of 3.5% and 22% for predicting no change", "least_change_taken_as_resolved": "13%"}, "mean bond length": {"bar": "missed, with an error in a change of 2.7% among films, against a bar of 2% and 22% for predicting no change", "least_change_taken_as_resolved": "4%"}, "mean coordination number": {"bar": "missed, with an error in a change of 13% (15% among films), against a bar of 10% and 69% for predicting no change", "least_change_taken_as_resolved": "17%"}}, "failed": {"Tauc gap, between like materials": "an error in a change of 29%, against a bar of 9% and 24% for predicting no change"}}, "density_g_per_cm3": {"mean": 5.338, "standard_error": 0.029, "cells": 6}, "youngs_modulus_gpa": null, "refractive_index": null, "tauc_gap_ev": {"mean": 0.493, "standard_error": 0.067, "cells": 6}, "mean_coordination": {"mean": 3.273, "standard_error": 0.02, "cells": 6}, "mean_bond_length_angstrom": {"mean": 2.618, "standard_error": 0.006, "cells": 6}, "formation_energy_ev_per_atom": {"mean": -0.108, "standard_error": 0.002, "cells": 6}, "reuss_lower_bound_on_youngs_modulus_gpa": null, "neighbours": {"Ge": {"Ge": {"number": 1.697, "median_distance_angstrom": 2.522}, "In": {"number": 0.129, "median_distance_angstrom": 2.731}, "Se": {"number": 1.083, "median_distance_angstrom": 2.478}, "Te": {"number": 0.792, "median_distance_angstrom": 2.703}}, "In": {"Ge": {"number": 0.515, "median_distance_angstrom": 2.731}, "Se": {"number": 2.167, "median_distance_angstrom": 2.714}, "Te": {"number": 1.303, "median_distance_angstrom": 2.917}}, "Se": {"Ge": {"number": 1.765, "median_distance_angstrom": 2.478}, "In": {"number": 0.883, "median_distance_angstrom": 2.714}}, "Te": {"Ge": {"number": 1.935, "median_distance_angstrom": 2.703}, "In": {"number": 0.796, "median_distance_angstrom": 2.917}}}, "spectrum": {"note": "Near and below the gap it includes the defect states that so fast a quench leaves. There one cell's transition can dominate, and so coarse a mesh can exaggerate it. Points that those lowest transitions dominate are left out.", "photon_energy_ev": [1.0, 1.5, 2.0, 2.5, 3.0, 3.5], "epsilon_2": [6.899, 8.591, 10.642, 12.102, 13.223, 13.677]}, "each_cells_hse06_gap_between_levels_at_gamma_ev": [0.524, 0.553, 0.701, 0.683, 0.656, 0.722], "hse06_shift_of_the_spectrum_ev": 0.265, "each_cells_refractive_index": [null, 4.602, 3.947, null, 3.994, 3.919], "notes_on_the_results": {"why_null": "Values of refractive_index and each_cells_refractive_index that aren't known to be sound are left out. Values of youngs_modulus_gpa and reuss_lower_bound_on_youngs_modulus_gpa that aren't known to be sound are left out.", "remarks": ["Cell 1 gave no response to a field. As VASP had left it, its gap in r²SCAN is under 0.25 eV on the spectrum's finer mesh, which is too narrow for a finite field, and its response is left out.", "Cell 2 gave no response to a field. As VASP had left it, its gap in r²SCAN is under 0.25 eV, which is too narrow for a finite field.", "Cell 3 gave no response to a field. As VASP had left it, its ε∞ was very uneven or far too large, as a level in the gap can make it, and is left out.", "Cell 4 gave no response to a field. As VASP had left it, its gap in r²SCAN is under 0.25 eV on the spectrum's finer mesh, which is too narrow for a finite field, and its response is left out.", "HSE06's highest filled and lowest empty levels at Γ may be a defect's.", "HSE06's shift is how much further apart it puts the six levels on each side of the gap, on average, than r²SCAN does.", "Tauc's line is fitted to the cells' mean r²SCAN spectrum of independent electrons, raised by HSE06's shift, where α is 100,000 to 400,000 cm⁻¹.", "The cells that have a spectrum have a mean density of 5.338 g/cm³."]}, "run_times": ["melt and quench on a learned NEP in LAMMPS, and an anneal on PET-MAD-S 1.6, 6 runs (99 to 101 atoms): 799 to 1,548 s each on 4 vCPUs (AMD EPYC, Intel Xeon).", "r²SCAN+rVV10 relaxation in our DFT code, 6 runs (99 to 101 atoms): 81 to 448 s each on 8 vCPUs (AMD EPYC, Intel Xeon).", "r²SCAN optical spectrum and HSE06 levels in our DFT code, 6 runs (99 to 101 atoms): 105 to 228 s each on 16 vCPUs (AMD EPYC, Intel Xeon)."]}